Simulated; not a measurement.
{"formula": "MgIr3Al2", "space_group": "P4/mmm", "property": "optical response and colour of a metal", "method": {"name": "r²SCAN", "program": "dft", "known_error": "In our tests on 21 metals, its reflectance near 633 nm missed the measured one by 4 percentage points in the median, but by 19 to 28 in copper, TiN and AuAl₂, and in an earlier test by 38 in VN."}, "notes": ["The spectrum is that of independent particles, without local fields or spin–orbit coupling. The free electrons' damping isn't calculated, but taken as 0.1 eV. The transitions between bands are smeared by 0.1 eV, and their lifetimes, which would smooth peaks and dips, are left out.", "A reflectance is a flat surface's at normal incidence, and the colour is that of its mirror reflection in daylight. They and ε are means over polarisations. The film is free-standing and has that mean ε, and the sunlight is AM1.5G. The sphere is far smaller than the wavelength, and a value for a range is a mean over photon energy.", "The lowest plasmon is taken as the first energy at which ε₁ rises through zero with an ε₂ under 2, or under 5 if that zero is sharp. The strongest peak of energy loss can lie far higher. Over 8 eV ε₁ often grazes zero, so the plasmon can be many eV wide, and another zero could have counted. Its energy hasn't been tested against measurement."], "structure": {"cell": {"a": 3.008, "c": 9.144}, "sites": [["Mg", "1a", 0, 0, 0], ["Ir", "1d", 0.5, 0.5, 0.5], ["Ir", "2h", 0.5, 0.5, 0.1789], ["Al", "2g", 0, 0, 0.3323]], "relaxed_in": "r²SCAN", "starting_structure": "a calculated one from the Alexandria database"}, "values": {"unscreened_plasma_energy_of_free_electrons_eV": 6.27, "least_unscreened_plasma_energy_over_polarisations_eV": 5.83, "polarisation_of_plasmon_and_onset": "none, as they are those of the mean ε", "lowest_plasmon_eV": 19.81, "interband_onset_eV": null, "reflectance_percent": {"450 nm": 44, "550 nm": 45, "633 nm": 44, "650 nm": 44}, "permittivity_at_633_nm": {"ε1": 2.1, "ε2": 13}, "interband_ε2": {"0.5 eV": 27, "0.75 eV": 18, "1 eV": 8.8, "1.25 eV": 7.6, "1.5 eV": 9.3, "2 eV": 13, "3 eV": 11, "5 eV": 6.9}, "colour_CIELAB": {"L*": 73, "a*": -1, "b*": 1, "C*": 2}, "sunlight_absorbed_by_an_opaque_piece_percent": 42, "daylight_through_a_10_nm_film_percent": 32, "width_of_hyperbolic_range_eV": 0.0, "absorption_of_a_small_sphere_in_water_um2_per_um3": {"400 to 700 nm": 18, "700 to 1350 nm": 9.4}, "mean_interband_ε2_from_800_to_2500_nm": 13}, "ground_state": {"method": "r²SCAN", "program": "dft", "energy_above_hull_meV_per_atom": 5, "magnetic_order": "none"}, "notes_on_the_results": {"notes": ["The DFT code found the electrons' ground state again for the spectrum, with its own PAW datasets, at the structure that an earlier build had relaxed. The spectrum's ε₁ includes, at each photon energy, the part from the empty bands above those that are summed, and from the atoms' cores where their datasets allow that.", "The free electrons' plasma energy is 6.27 eV (6.5 across c and 5.8 along c). The mean ε₁ first rises through zero at 1.68 eV, but with an ε₂ of 12 that is too damped to count as a plasmon. The lowest zero that is sharp, or has little loss, is the plasmon at 19.81 eV.", "Up to 8 eV, the mean ε₂ of the transitions between bands has local peaks of 14 at 2.3 eV and 7.3 at 7.4 eV. It is already over 1 at 0.3 eV, the lowest energy that is looked at, so no onset is given. A clear window, in which it stays under 1 just above the plasmon, is looked for only where the plasmon lies under 5 eV.", "At 633 nm, depending on the polarisation, it reflects 42% across c and 48% along c, a contrast of 6 points.", "Between 0.5 and 5 eV, a small sphere of it in water absorbs with its most prominent peak at 1.51 eV, where its cross-section for each volume is 16 μm² per μm³ and ε is −3.7 + 9.0i for the polarisation that absorbs most. By 5 eV that cross-section has risen further, to 57. The sphere's plasmon needs ε₁ near −3.5 and a small ε₂.", "From 1.67 eV to 1.84 eV, ε₁ is negative for one polarisation and positive for another, and that is the widest of several such stretches. But to count as hyperbolic it has to be larger in size than ε₂ in both, and no such range is 0.05 eV wide. Within that stretch it comes nearest at 1.72 eV, where ε is 0.77 + 11i across c and −0.37 + 15i along c.", "ε₁ only grazes zero at the plasmon of 19.81 eV, so a small change in ε₁ would remove that crossing. At energies just above the plasmon it stays under 0.05, and it turns negative again at 20.57 eV. Its widest positive stretch after that is from 23.79 eV to the spectrum's end, at 24.00 eV.", "The remaining notes are on the crystal's structure and ground state.", "The crystal lies 5 meV per atom above another structure of this formula, one built by analogy with a form of Sc₂MgIr₃, in space group Cmmm."]}, "run_times": {"this_property": ["r²SCAN single point with independent-particle optics (6 atoms, 726 k-points, 42 empty bands, k·p interpolation between 363 of the k-points): 74 s on 16 vCPUs (Intel Xeon)."]}}